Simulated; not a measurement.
{"formula": "MgHg4S5", "space_group": "I-4m2", "property": "second-order optical susceptibility", "method": {"name": "r²SCAN perturbation theory to third order, for the electrons at low frequency with the ions held, on the structure from r²SCAN+rVV10", "program": "The DFT code, with our own scripts for the figures over directions", "known_error": "The error of these figures isn't known, since our tests against measurement counted no such run."}, "notes": ["The response has local fields but no excitons, and keeps r²SCAN's own gap, which is about 0.4 eV on its k-mesh, though a mesh can miss the band edges.", "The values leave out spin–orbit coupling."], "caution": "Some of these results are doubtful; see the notes after them.", "values": {"powder_d_pm_per_V": null, "largest_d_with_pump_and_harmonic_polarised_alike_pm_per_V": null}, "structure": {"cell": {"a": 4.144, "c": 29.047}, "sites": [["Mg", "2a", 0, 0, 0], ["Hg", "4e", 0, 0, 0.1988], ["Hg", "4e", 0, 0, 0.4037], ["S", "2c", 0, 0.5, 0.25], ["S", "4f", 0, 0.5, 0.0448], ["S", "4f", 0, 0.5, 0.6476]], "relaxed_in": "r²SCAN+rVV10", "starting_structure": "a calculated one, made by putting other elements into a structure from the Materials Project or the Crystallography Open Database and relaxing it with the learned potential PET-OMat"}, "ground_state": {"method": "r²SCAN+rVV10", "program": "dft", "energy_above_hull_meV_per_atom": 50, "magnetic_order": "none"}, "notes_on_the_results": {"notes": ["This run failed a check, so its figures are only in these notes, as calculated, and aren't given as values. In r²SCAN+rVV10 the least direct gap is only 0.37 eV, under our limit of 0.7 eV, below which a response of third order depends strongly on the gap, and may not be converged.", "d = χ⁽²⁾/2 in pm/V, with x, y and z along a, b and c: d₃₁ = −76.2, and symmetry gives the rest.", "Kurtz and Perry's root mean square over orientations, as for a powder, is 64.4 pm/V. With the pump and its harmonic polarised alike, d reaches 87.9 pm/V, at θ = 55° from z and φ = 0° from x.", "The electrons' refractive index at low frequency is 2.944 for light polarised across c and 2.764 along it. Miller's ratio, the powder's d over the cube of the mean susceptibility of 7.32, is 0.164 pm/V. The run bounds its own numerical error at 0.48 pm/V in an entry of d.", "The remaining notes are on the crystal's structure and ground state.", "In r²SCAN+rVV10, a gap as narrow as this crystal's is often half the real one, or less."]}, "run_times": {"this_property": ["r²SCAN DFPT Raman tensors and χ⁽²⁾ with their ground state (10 atoms, 49 k-points, 200-point k-mesh for the density and further k-points of its own for the field's response): 5.5 min on 16 vCPUs (AMD EPYC)."]}}